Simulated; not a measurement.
{"step": "SiI2N(C(CH3)(NCH3))(CH3)* → SiIN(C(CH3)(NCH3))(CH3)* + I*", "face": "IrSi(011)", "about": "Part of a network of reactions for the thermal atomic layer deposition of IrSi on itself. The slab was cut from the crystal at rev-vdW-DF2's lattice (a = 5.556, b = 3.295, c = 6.265 Å), and is 7.4 Å thick, with its lowest 50% of atoms held and Si outermost. In rev-vdW-DF2 it had the lowest surface energy, by only 1 to 3%, of 38 endings of 9 low-index faces that aren't polar, each in its smallest cell, at chemical potentials midway between those of the film's equilibria with its two neighbouring solids. In rev-vdW-DF2's tests of this slab with Cl, CO and an adatom, a finer k-mesh than the energies' moved an energy of adsorption by up to 0.03 eV (1.6%), and more held layers by 0.07 eV (4.1%), where the percentages are of those energies' mean size.", "method": "Plane-wave PAW DFT in our DFT code. rev-vdW-DF2 made the structures and vibrations, from starts that learned potentials proposed, and r²SCAN+rVV10, optB88-vdW and RPBE are single points on those structures. optB88-vdW is close kin to rev-vdW-DF2, so their agreement shows little, and RPBE has no dispersion, so it binds large fragments too weakly. A star marks what is adsorbed. Each fragment is alone in its cell on a clean face, where a film that grows is crowded and rough. Energies are electronic, with no zero-point energy unless they say so. The slab is Ir48Si48, with its lowest 48 atoms held, in a cell of 1.57 nm² by 25 Å, with a dipole correction. Its k-mesh is 2×2 shifted for structures and 2×2 shifted for energies, which are extrapolated from a Gaussian smearing of 0.2 eV. Each energy had a search for lower electronic states. rev-vdW-DF2's also tested for a magnet, and the other methods have spin only where it found one. Wavenumbers are with the slab held still, so by the reduced mass the stretch of a bond to one of its atoms is too low, by up to about half where that atom is much the lighter. Reactants and products are each at their lowest found, and apart, from runs that aren't among those timed here. Atoms count as bonded within 1.22 times the sum of their covalent radii plus 0.1 Å, and hollows of different stacking aren't told apart.", "search": "The learned potential PET-MAD began 18 scans and 40 guesses with the bonds half made, and refined the lowest, which it also tried at 24 other places. Another learned potential climbed from 32 copies of the lowest tops. DFT tried 3 of the lowest paths, and a lower one may exist. Moves between sites and conformers are taken to be faster than the step. One calculator jumped between all these structures, which is the likely cause of any warning on its trajectory's energy.", "known_errors": ["Against 15 barriers of small molecules on Ru, Rh, Ir and NiAl, derived from measurements (three are those of functionals that match molecular beams, one of them RPBE), the mean absolute error was 0.41 eV (46% of the mean size) in rev-vdW-DF2, 0.50 (55%) in r²SCAN+rVV10, 0.35 (39%) in optB88-vdW and 0.16 (18%) in RPBE. On average rev-vdW-DF2 put the 7 from the gas 0.56 eV (77%) too low, the 5 splittings on the surface 0.29 eV (31%) too low and the 3 recombinations 0.28 eV (22%) too high. In rev-vdW-DF2, 29 differences between them of over 0.2 eV (0.87 on average) were 58% off, and 86% had the right sign. So rev-vdW-DF2 missed our pass mark (0.2 eV and 25%, with differences under 50% off and 85% right in sign). RPBE met it. Trends between faces are barely tested. No measured case had a halogen, a precursor or a large ligand, or was on Mo or a silicide.", "A random 162 steps were searched again on PET-MAD alone, about three times as hard and from another seed. In rev-vdW-DF2 its top was over 0.1 eV lower (about 14% of a typical barrier) in 24, and that much higher in 11. Only 10 of the lower ones were converged saddles that lead to the products, and those were at most 0.5 eV lower.", "As a test of the program alone, VASP made r²SCAN+rVV10 single points on the same structures for 1099 steps of smaller fragments without spin. Its barriers differed from our DFT code's by a mean 0.004 eV (0.6% of their mean size), and by at most 0.03."], "outcome": "On the lowest proposed path DFT found no saddle, and its start relaxed straight to the products. The top is no stationary point: DFT relaxed it with its reacting coordinates held where PET-MAD's path was highest, and with springs on any other bond within the adsorbate that was about to part.", "top_above_the_reactants_eV": {"optB88-vdW": 0.16, "RPBE": 0.22}, "reaction_energy_eV": {"rev-vdW-DF2": -0.81, "r²SCAN+rVV10": -0.93, "optB88-vdW": -0.78, "RPBE": -1.04, "range": "0.26 eV, 29% of their mean size (0.15 eV without RPBE)", "signs": "agree"}, "rates": {"about": "By transition-state theory, at kT/h over the highest in free energy of the top and the two sides, with no tunnelling, diffusion or count of equivalent paths. Where two fragments meet, a constant is per site, and is to be multiplied by both coverages. The adsorbate's atoms vibrate harmonically on a rigid slab, with imaginary modes and those under 50 cm⁻¹ raised to that, which understates the entropy of what is loosely bound.", "°C": [200, 300, 400], "forward": {"rev-vdW-DF2_zero_point_change_to_the_top_eV": 0.0, "rev-vdW-DF2_prefactor_over_the_top_at_300_°C_per_s": "8.5e+11", "log10_rate_constant_per_s": {"rev-vdW-DF2": [11.2, 11.3, 11.4], "r²SCAN+rVV10": [11.2, 11.3, 11.4], "optB88-vdW": [10.3, 10.5, 10.8], "RPBE": [9.6, 10.0, 10.3], "range": [1.6, 1.3, 1.1], "range_without_RPBE": [0.9, 0.8, 0.6]}}, "backward": {"rev-vdW-DF2_zero_point_change_to_the_top_eV": -0.02, "rev-vdW-DF2_prefactor_over_the_top_at_300_°C_per_s": "1.5e+12", "log10_rate_constant_per_s": {"rev-vdW-DF2": [3.0, 4.6, 5.7], "r²SCAN+rVV10": [1.6, 3.5, 4.8], "optB88-vdW": [2.3, 4.0, 5.3], "RPBE": [-1.1, 1.2, 2.8], "range": [4.1, 3.4, 2.9], "range_without_RPBE": [1.4, 1.1, 0.9]}}}, "in_rev-vdW-DF2": {"apart": {"SiI2N(C(CH3)(NCH3))(CH3)*": "N to 1 Si; Si to 1 Ir; I to 1 Si", "SiIN(C(CH3)(NCH3))(CH3)*": "N to 1 Si; Si to 2 Ir", "I*": "I to 1 Si"}, "along_the_path": {"top": {"eV_against_the_top_on_the_structures_mesh": 0.0, "parting_Si16–I18_Å": 3.14, "bonded": "N to 1 Si; Si to 2 Ir; I to 1 Ir; I to 1 Si"}, "after": {"eV_against_the_top_on_the_structures_mesh": -0.12, "parting_Si16–I18_Å": 4.11, "bonded": "N to 1 Si; Si to 2 Ir and 1 Si; I to 1 Ir; I to 1 Si"}}, "at_the_top": {"bonds_to_the_slab_Å": {"N5–Si(s)": [1.88], "Si16–Ir(s)": [2.37, 2.38], "I17–Ir(s)": [3.11], "I18–Si(s)": [2.63]}, "own_bonds_Å": {"C1–N5": 1.47, "N5–C6": 1.34, "C6–C7": 1.5, "C6–N11": 1.35, "N11–C12": 1.47, "N11–Si16": 1.87, "Si16–I17": 2.59}, "bader_charge_e": -0.01, "bader_charges_e": {"C1": 0.31, "N5": -1.37, "C6": 1.02, "C7": 0.02, "N11": -1.37, "C12": 0.3, "Si16": 1.56, "I17": -0.35, "I18": -0.43}, "work_function_eV": {"clean": 4.95, "with_it": 3.99}, "d_band_centre_of_the_bonded_atoms_when_clean_eV": -2.12, "largest_move_of_a_slab_atom_Å": 0.21, "wavenumbers_cm-1": "15 30 44 50 57 73 87 100 108 131 161 184 194 210 241 263 281 328 344 382 420 444 512 555 647 829 952 991 1024 1084 1091 1107 1123 1151 1343 1362 1368 1406 1412 1430 1432 1444 1448 1453 1489 2930 2933 2939 3005 3016 3022 3026 3029 3089", "structure_Å": "C1 0.00 0.00 2.73; H2 0.74 0.64 2.23; H3 -0.99 0.49 2.65; H4 0.30 -0.09 3.78; N5 0.03 -1.32 2.07; C6 -0.34 -2.39 2.79; C7 -1.30 -2.25 3.94; H8 -1.32 -1.24 4.33; H9 -2.32 -2.48 3.57; H10 -1.07 -2.95 4.75; N11 0.08 -3.63 2.46; C12 -0.68 -4.79 2.95; H13 -0.33 -5.10 3.95; H14 -0.56 -5.62 2.25; H15 -1.76 -4.56 2.99; Si16 1.47 -3.85 1.22; I17 3.18 -2.31 2.40; I18 2.32 -6.47 2.74; Si(s) 0.14 -1.23 0.20; Ir(s) 2.54 -4.59 -0.77; Ir(s) -0.03 -3.54 -0.59; Ir(s) 4.12 -1.99 -0.55; Si(s) 2.33 -6.88 0.13"}}, "notes": ["Another path has a saddle in rev-vdW-DF2, at +0.16 eV from this top."], "run_times": ["a search for a fragment's poses with the learned potential PET-MAD (114 atoms): 1,028 s on 16 vCPUs (Intel Xeon).", "a search for a step's saddles with the learned potential PET-MAD (114 atoms): 1,666 s on 16 vCPUs (Intel Xeon).", "rev-vdW-DF2 search for a saddle and its ends in our DFT code, with the learned potential PET-MAD choosing the steps, 2 runs (114 atoms): 781 to 1,436 s each on 16 vCPUs (AMD EPYC, Intel Xeon).", "rev-vdW-DF2 relaxation of a slab in our DFT code (96 atoms): 55 s on 16 vCPUs (AMD EPYC).", "rev-vdW-DF2 single point on a slab in our DFT code, with a search for lower electronic states, 3 runs (96 to 114 atoms): 29 to 266 s each on 16 vCPUs (AMD EPYC).", "r²SCAN+rVV10 single point on a slab in our DFT code, with a search for lower electronic states, 2 runs (96 to 114 atoms): 116 to 147 s each on 16 vCPUs (AMD EPYC).", "optB88-vdW single point on a slab in our DFT code, with a search for lower electronic states, 2 runs (96 to 114 atoms): 31 to 60 s each on 16 vCPUs (AMD EPYC).", "RPBE single point on a slab in our DFT code, with a search for lower electronic states, 2 runs (96 to 114 atoms): 21 to 27 s each on 16 vCPUs (AMD EPYC).", "searches for saddles and their ends with a learned potential, and not DFT (114 atoms): 29 s on one shared H100.", "rev-vdW-DF2 force constants of an adsorbate by finite differences in our DFT code, 3 runs (114 atoms): 738 to 1,045 s each on 16 vCPUs (AMD EPYC)."]}